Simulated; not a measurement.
{"formula": "CdSnGeAsP", "space_group": "P1", "property": "dielectric response", "method": {"name": "r²SCAN perturbation theory, at 0 K", "program": "dft", "known_error": "In our tests against measurements, in r²SCAN, electronic permittivities were typically 5% off (81 crystals)."}, "notes": ["HSE06, or a U, can also open a gap in a crystal that is really a metal, and an insulator's response then doesn't apply to it."], "caution": "The crystal's structure or ground state is in some doubt; see the notes after the results.", "structure": {"cell": {"a": 3.906, "b": 5.083, "c": 6.59, "alpha": 112.63, "beta": 90.16, "gamma": 91.12}, "sites": [["Cd", "1a", 0, 0, 0], ["Sn", "1a", 0.7587, 0.5155, 0.3243], ["Ge", "1a", 0.255, 0.2262, 0.7184], ["As", "1a", 0.2666, 0.8696, 0.3354], ["P", "1a", 0.7656, 0.5148, 0.7161]], "relaxed_in": "r²SCAN", "starting_structure": "a calculated one from the Alexandria database"}, "values": {"static_permittivity": null, "electronic_permittivity": null, "ionic_permittivity": null, "refractive_index": null, "principal_refractive_indices": null, "birefringence": null, "reflectance_below_the_gap": null, "electronic_polarisability_Å3_per_formula_unit": null, "static_permittivity_tensor": null, "electronic_permittivity_tensor": null, "born_charges_e": null, "infrared_active_frequencies_cm-1": null, "permittivity_that_each_adds": null, "other_optical_frequencies_cm-1": null, "highest_polar_longitudinal_frequency_cm-1": null}, "ground_state": {"method": "r²SCAN", "program": "dft", "energy_above_hull_meV_per_atom": 99, "magnetic_order": "none"}, "notes_on_the_results": {"notes": ["No permittivity is given. In r²SCAN the crystal has no gap, so it screens a steady field completely.", "The crystal has no gap in r²SCAN, and a separate run found one of 0.06 eV in HSE06. Band gap in HSE06, with spin–orbit coupling: none, or under 0.05 eV, against 0.06 eV without it.", "The remaining notes are on the crystal's structure and ground state.", "The ground state's bands, in r²SCAN, touch or overlap only slightly, and that functional can close a real gap."]}}